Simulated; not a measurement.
{"material": "Zr₅Ge₃ on 3C-SiC(110)", "family": "contacts to silicon carbide", "design": {"semiconductor": "3C-SiC", "face": "(110)", "contact": "Zr5Ge3"}, "name": "Zr₅Ge₃ on 3C-SiC(110)", "semiconductor": "3C-SiC", "semiconductor_face": "(110)", "contact": "Zr5Ge3", "contact_structure": "Mn₅Si₃ type", "contact_space_group": "P6_3/mcm", "spin": "none, so any magnetic order is left out", "terminating_element": null, "segregated_element": null, "method": "Periodic cells of alternating semiconductor and contact, each with two interfaces and its own orientation of the contact, which takes the strain. The learned potential PET-MAD chose each cell's endings and arrangement. Our DFT code then relaxed all but the semiconductor's middle in r²SCAN (PAW, 480 eV). A barrier joins r²SCAN's Fermi level to the bulk's HSE06 band edges through the electrostatic potential in that middle, with spin–orbit coupling in the valence edge. It and the interface energy are means of the cell's two interfaces. The interface energy is against the bulk semiconductor and the strained contact, whose strain energy is the learned potential's, at the chemical potentials given, which are in the middle of any range that is left free, and against the pure element for any added atoms. That with no reservoir has each cell at the potentials that favour it least, of those that the two crystals allow. A relaxation has settled once its forces are under 0.12 eV/Å and the next step promises under 0.03 eV, or once they are under 0.35 eV/Å and two steps have gained under 0.03 eV.", "check_against_measurements": {"summary": "This method failed its comparison with measurements on such contacts. Against 8 published barriers of cleanly laid or reacted contacts on bare 6H-SiC, it was 0.39 eV off (root mean square), and 0.18 eV too high on average. Seven more, on oxygen-covered 3C-SiC, were 0.71 eV too low. Over all 15, the difference between two contacts was 0.51 eV off, which is worse than the 0.41 eV of predicting none, and had the right sign in only 12 of 23 pairs that differ by 0.2 eV or more. Most compounds, and interface energies, are unchecked. The calculated gaps are 0.11 to 0.14 eV under the measured ones in Hara's thesis (Kyoto University). So these values are this method's, and aren't known to be a real contact's.", "properties": {}}, "notes": ["with one cell, the barrier is that of the arrangement found, and another search could give a different one", "every interface is clean and at 0 K; the search lets the outer 3 to 4 Å of each crystal mix, which for a reactive metal can take up most or all of the contact, as that may be only 11 Å thick", "the search is short and can miss the lowest arrangement, and the barriers have no image lowering or band bending", "the k-mesh is shifted to leave out the zone's centre, so states at a band's very edge aren't sampled; a negative barrier means that the Fermi level lies in the band, and its size is rough", "VASP supplied the band edges' small steps from the k-mesh to the true extrema, and the spin–orbit shift"], "electron_barrier_eV": 0.83, "hole_barrier_eV": 1.39, "hse06_band_gap_eV": 2.22, "interface_energy_J_per_m2": 1.89, "interface_energy_with_no_reservoir_J_per_m2": 2.08, "values_are": "means over the cells", "cells_without_a_result": 0, "barrier_standard_error_eV": 0.27, "barrier_standard_error_is": "from the 0.27 eV by which such a contact's cells usually scatter", "chemical_potentials_against_the_elements_eV": {"Si": -0.36, "C": -0.36, "Zr": -0.71, "Ge": -1.18}, "cells": [{"contact_face": "(10-10)", "contact_strains_percent": [-5.0, -6.7], "area_angstrom2": 40.2, "formula": "C42Ge16Si42Zr28", "electron_barrier_eV": 0.83, "hole_barrier_eV": 1.39, "interface_energy_J_per_m2": 1.89, "k_mesh": [6, 4, 1], "largest_force_eV_per_angstrom": 0.084, "relaxation_settled": true, "thickest_mixed_layer_angstrom": 0.0, "contact_atoms": 44, "contact_atoms_over_3.6_angstrom_from_the_semiconductors": 32, "structure_from_the_learned_potential": {"lattice_angstrom": [[3.079, 4.354, 0.0], [-6.157, 4.354, 0.0], [-0.024, -2.258, 41.988]], "species": ["Zr", "Zr", "Ge", "Ge", "Ge", "Ge", "Zr", "Zr", "Zr", "Zr", "C", "C", "C", "Si", "Si", "Si", "Si", "Si", "Si", "C", "C", "C", "C", "C", "C", "Si", "Si", "Si", "Si", "C", "Si", "C", "Si", "C", "Si", "C", "Si", "C", "Si", "C", "Si", "C", "Si", "C", "Si", "C", "Si", "C", "Si", "C", "Si", "C", "Si", "C", "Si", "C", "Si", "C", "Si", "C", "Si", "C", "Si", "C", "Si", "C", "Si", "C", "Si", "C", "Si", "C", "Si", "C", "Si", "C", "Si", "Si", "Si", "C", "C", "C", "C", "C", "C", "Si", "Si", "Si", "Si", "Si", "C", "Si", "C", "C", "Zr", "Zr", "Zr", "Zr", "Ge", "Ge", "Ge", "Ge", "Zr", "Zr", "Zr", "Zr", "Zr", "Zr", "Ge", "Ge", "Zr", "Zr", "Zr", "Zr", "Ge", "Ge", "Ge", "Ge", "Zr", "Zr", "Zr", "Zr", "Zr", "Zr", "Ge", "Ge", "Zr", "Zr"], "cartesian_positions_angstrom": [[0.039, 4.222, -15.056], [-1.504, 2.047, -15.051], [2.734, 3.939, -14.5], [-2.625, 4.521, -14.398], [0.503, 2.285, -13.063], [-0.444, 6.184, -13.066], [-4.587, 4.262, -12.265], [1.539, 4.734, -12.129], [-3.005, 6.383, -11.929], [-1.514, 3.619, -11.94], [-4.558, 5.426, -10.058], [-1.514, 1.216, -10.051], [-1.631, 5.393, -10.026], [0.034, 0.076, -9.959], [-0.003, 4.504, -9.916], [-3.115, 4.313, -9.862], [1.549, 2.185, -8.553], [-1.573, 6.486, -8.512], [-1.518, 2.203, -8.486], [-3.08, 7.624, -8.477], [0.024, 3.292, -8.466], [-3.104, 3.192, -8.398], [-4.619, 5.453, -6.963], [-1.525, 1.099, -6.939], [-1.553, 5.426, -6.935], [0.005, 0.005, -6.931], [0.01, 4.365, -6.92], [-3.094, 4.343, -6.909], [-1.544, 6.524, -5.394], [-3.085, 3.259, -5.375], [-4.618, 6.532, -5.403], [-3.077, 7.621, -5.392], [-1.536, 2.181, -5.39], [0.003, 3.27, -5.386], [-3.079, 4.354, -3.848], [-1.539, 5.442, -3.848], [-6.157, 4.354, -3.848], [-4.618, 5.442, -3.848], [0.0, 4.354, -3.848], [-1.539, 1.088, -3.848], [-1.539, 6.531, -2.309], [-3.079, 3.265, -2.309], [-4.618, 6.531, -2.309], [-3.079, 7.619, -2.309], [-1.539, 2.177, -2.309], [0.0, 3.265, -2.309], [-3.079, 4.354, -0.77], [-1.539, 5.442, -0.77], [-6.157, 4.354, -0.77], [-4.618, 5.442, -0.77], [0.0, 4.354, -0.77], [-1.539, 1.088, -0.77], [-1.539, 6.531, 0.77], [-3.079, 3.265, 0.77], [-4.618, 6.531, 0.77], [-3.079, 7.619, 0.77], [-1.539, 2.177, 0.77], [0.0, 3.265, 0.77], [-3.079, 4.354, 2.309], [-1.539, 5.442, 2.309], [-6.157, 4.354, 2.309], [-4.618, 5.442, 2.309], [0.0, 4.354, 2.309], [-1.539, 1.088, 2.309], [-1.539, 6.531, 3.848], [-3.079, 3.265, 3.848], [-4.618, 6.531, 3.848], [-3.079, 7.619, 3.848], [-1.539, 2.177, 3.848], [0.0, 3.265, 3.848], [-3.079, 4.354, 5.386], [-1.539, 5.438, 5.377], [-6.158, 4.353, 5.394], [-4.619, 5.442, 5.388], [0.0, 4.349, 5.402], [-1.54, 1.088, 5.394], [-1.536, 6.536, 6.899], [1.54, 2.177, 6.928], [-1.542, 2.176, 6.934], [-3.078, 3.267, 6.926], [-3.08, 7.619, 6.939], [0.001, 3.26, 6.96], [-1.524, 5.408, 8.41], [-4.627, 5.427, 8.453], [-1.544, 1.082, 8.476], [-3.083, 4.347, 8.479], [-0.01, -0.01, 8.513], [0.014, 4.323, 8.534], [-1.532, 6.557, 9.855], [-4.606, 6.488, 10.007], [-3.067, 3.32, 10.028], [-1.562, 2.166, 10.032], [-3.09, 7.61, 10.031], [-0.004, 3.29, 10.132], [-1.535, 4.521, 11.811], [-4.593, 3.693, 11.911], [1.614, 4.151, 11.978], [0.037, 1.998, 12.312], [-3.418, 6.114, 12.932], [-2.669, 2.102, 12.942], [-0.354, 3.905, 14.352], [-5.755, 4.386, 14.379], [-3.052, 4.134, 14.907], [-1.513, 6.314, 14.955], [1.586, 2.481, 15.433], [-1.537, 1.441, 15.441], [-0.591, 4.029, 17.271], [-5.519, 4.239, 17.278], [-2.943, 5.675, 17.293], [-3.168, 2.598, 17.296], [-1.558, 1.444, 19.171], [1.603, 2.47, 19.17], [-1.516, 6.313, 19.661], [-3.054, 4.136, 19.668], [-0.379, 3.878, 20.14], [-5.729, 4.393, 20.144], [-2.65, 2.218, 21.737], [-3.459, 6.055, 21.732], [0.025, 1.96, 22.208], [1.563, 4.137, 22.209], [-1.474, 4.65, 22.702], [-4.637, 3.618, 22.703], [-3.67, 6.203, 24.591], [-2.439, 2.069, 24.613], [0.146, 3.508, 24.576], [-0.094, 0.409, 24.583], [-4.619, 3.6, 26.428], [-1.486, 4.676, 26.408]]}, "structure_relaxed_in_r2scan": {"lattice_angstrom": [[3.079, 4.354, 0.0], [-6.157, 4.354, 0.0], [-0.027, -2.24, 41.934]], "species": ["Zr", "Zr", "Ge", "Ge", "Ge", "Ge", "Zr", "Zr", "Zr", "Zr", "C", "C", "C", "Si", "Si", "Si", "Si", "Si", "Si", "C", "C", "C", "C", "C", "C", "Si", "Si", "Si", "Si", "C", "Si", "C", "Si", "C", "Si", "C", "Si", "C", "Si", "C", "Si", "C", "Si", "C", "Si", "C", "Si", "C", "Si", "C", "Si", "C", "Si", "C", "Si", "C", "Si", "C", "Si", "C", "Si", "C", "Si", "C", "Si", "C", "Si", "C", "Si", "C", "Si", "C", "Si", "C", "Si", "C", "Si", "Si", "Si", "C", "C", "C", "C", "C", "C", "Si", "Si", "Si", "Si", "Si", "C", "Si", "C", "C", "Zr", "Zr", "Zr", "Zr", "Ge", "Ge", "Ge", "Ge", "Zr", "Zr", "Zr", "Zr", "Zr", "Zr", "Ge", "Ge", "Zr", "Zr", "Zr", "Zr", "Ge", "Ge", "Ge", "Ge", "Zr", "Zr", "Zr", "Zr", "Zr", "Zr", "Ge", "Ge", "Zr", "Zr"], "cartesian_positions_angstrom": [[0.036, 4.206, -15.03], [-1.5, 2.026, -15.008], [2.743, 3.905, -14.518], [-2.627, 4.509, -14.393], [0.506, 2.287, -13.073], [-0.474, 6.162, -13.094], [-4.603, 4.272, -12.28], [1.529, 4.717, -12.129], [-3.009, 6.375, -11.967], [-1.514, 3.633, -11.912], [-4.558, 5.457, -10.07], [-1.512, 1.216, -10.051], [-1.632, 5.391, -10.051], [0.042, 0.08, -9.959], [0.008, 4.509, -9.909], [-3.131, 4.326, -9.867], [1.551, 2.194, -8.534], [-1.571, 6.485, -8.503], [-1.521, 2.203, -8.477], [-3.072, 7.627, -8.47], [0.02, 3.295, -8.465], [-3.107, 3.196, -8.412], [-4.617, 5.455, -6.958], [-1.525, 1.1, -6.934], [-1.553, 5.423, -6.935], [0.007, 0.006, -6.925], [0.011, 4.366, -6.916], [-3.095, 4.34, -6.91], [-1.544, 6.524, -5.393], [-3.084, 3.258, -5.378], [-4.616, 6.533, -5.399], [-3.076, 7.621, -5.39], [-1.535, 2.181, -5.388], [0.004, 3.27, -5.386], [-3.079, 4.354, -3.848], [-1.539, 5.442, -3.848], [-6.157, 4.354, -3.848], [-4.618, 5.442, -3.848], [0.0, 4.354, -3.848], [-1.539, 1.088, -3.848], [-1.539, 6.531, -2.309], [-3.079, 3.265, -2.309], [-4.618, 6.531, -2.309], [-3.079, 7.619, -2.309], [-1.539, 2.177, -2.309], [0.0, 3.265, -2.309], [-3.079, 4.354, -0.77], [-1.539, 5.442, -0.77], [-6.157, 4.354, -0.77], [-4.618, 5.442, -0.77], [0.0, 4.354, -0.77], [-1.539, 1.088, -0.77], [-1.539, 6.531, 0.77], [-3.079, 3.265, 0.77], [-4.618, 6.531, 0.77], [-3.079, 7.619, 0.77], [-1.539, 2.177, 0.77], [0.0, 3.265, 0.77], [-3.079, 4.354, 2.309], [-1.539, 5.442, 2.309], [-6.157, 4.354, 2.309], [-4.618, 5.442, 2.309], [0.0, 4.354, 2.309], [-1.539, 1.088, 2.309], [-1.539, 6.531, 3.848], [-3.079, 3.265, 3.848], [-4.618, 6.531, 3.848], [-3.079, 7.619, 3.848], [-1.539, 2.177, 3.848], [0.0, 3.265, 3.848], [-3.081, 4.354, 5.386], [-1.54, 5.438, 5.377], [-6.161, 4.351, 5.396], [-4.622, 5.441, 5.39], [0.0, 4.35, 5.402], [-1.541, 1.088, 5.394], [-1.539, 6.536, 6.897], [1.534, 2.171, 6.933], [-1.546, 2.177, 6.936], [-3.084, 3.269, 6.926], [-3.085, 7.614, 6.942], [-0.0, 3.26, 6.964], [-1.531, 5.409, 8.404], [-4.637, 5.421, 8.465], [-1.544, 1.084, 8.475], [-3.086, 4.346, 8.482], [-0.019, -0.016, 8.512], [0.009, 4.335, 8.532], [-1.555, 6.515, 9.884], [-4.617, 6.476, 10.014], [-3.066, 3.325, 10.038], [-1.563, 2.156, 10.038], [-3.107, 7.61, 10.049], [-0.008, 3.321, 10.163], [-1.493, 4.532, 11.809], [-4.596, 3.688, 11.896], [1.62, 4.167, 11.998], [0.033, 2.005, 12.322], [-3.405, 6.124, 12.934], [-2.68, 2.093, 12.963], [-0.318, 3.92, 14.352], [-5.74, 4.386, 14.392], [-3.022, 4.128, 14.863], [-1.504, 6.316, 14.946], [1.595, 2.483, 15.44], [-1.509, 1.451, 15.476], [-0.601, 4.05, 17.26], [-5.49, 4.228, 17.265], [-2.94, 5.678, 17.278], [-3.157, 2.6, 17.285], [-1.556, 1.455, 19.159], [1.617, 2.47, 19.163], [-1.511, 6.314, 19.657], [-3.048, 4.136, 19.655], [-0.372, 3.879, 20.103], [-5.725, 4.397, 20.105], [-2.648, 2.218, 21.732], [-3.453, 6.053, 21.728], [0.028, 1.961, 22.174], [1.569, 4.138, 22.178], [-1.461, 4.646, 22.669], [-4.638, 3.626, 22.678], [-3.694, 6.223, 24.563], [-2.412, 2.06, 24.582], [0.145, 3.516, 24.542], [-0.091, 0.409, 24.551], [-4.618, 3.589, 26.36], [-1.488, 4.685, 26.334]]}}], "notes_on_the_results": {"notes": ["the search could add or remove atoms at the chemical potentials given, as if from a reservoir, and the interface energy includes what that gained; had the two crystals been their only source, with pure elements left over, the same cells would give 2.08 J/m², or less if those elements reacted in turn"]}, "run_times": ["structure search with the learned potential PET-MAD (128 atoms): 490 s on 16 vCPUs (Intel Xeon).", "r²SCAN relaxation in our DFT code (128 atoms): 361 s on 16 vCPUs (Intel Xeon).", "r²SCAN single point in our DFT code (128 atoms): 339 s on 16 vCPUs (AMD EPYC)."]}